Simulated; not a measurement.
{"formula": "Co", "space_group": "P6_3/mmc", "property": "relaxed structure and ground state", "method": {"name": "B3LYP", "program": "dft", "in_general": "The crystal is relaxed with density functional theory in a plane-wave PAW code, using B3LYP, a hybrid functional that was fitted to molecules, with a fifth of exact exchange, with spin. DFT starts from a learned potential's guess (PET-MAD or PET-OMat) where that lies near the starting structure, and from the starting structure too where the guess goes far. A few collinear magnetic orders are tried wherever a moment survives, and the relaxation keeps the starting symmetry unless such an order lowers it. All this is at 0 K, for perfectly ordered crystals, without zero-point energy, spin–orbit coupling, a Hubbard U or long-range dispersion forces. Here r²SCAN relaxes each crystal first and searches its magnetic orders. B3LYP then relaxes it again on a coarser k-mesh, and its energy is corrected to the usual mesh by the change that r²SCAN shows between the two. In HSE06, where we tested it, that leaves an error of about 2 meV per atom in an insulator, and up to 20 in a metal. Where both functionals give a crystal no moments and a gap of over 0.15 eV, and r²SCAN shows that the coarser mesh displaces its structure, that is corrected in the same way.", "caveats": ["In a magnetic alloy or element, B3LYP has several states of the d orbitals, and one of lower symmetry may lie below this one. In our tests in HSE06 one did in four of eight such metals, by 0.04 to 0.21 eV per atom. Opposed spins can themselves lower the symmetry and reach such a state, so the difference between the two orders may be off by as much.", "The hcp Co that was compared keeps the crystal's symmetry. In our tests in HSE06, a state of its d orbitals with lower symmetry lay up to 0.11 eV per atom below that, though still above fcc Co."]}, "notes": ["In a magnetic alloy or element, B3LYP has several states of the d orbitals, and one of lower symmetry may lie below this one. In our tests in HSE06 one did in four of eight such metals, by 0.04 to 0.21 eV per atom. Opposed spins can themselves lower the symmetry and reach such a state, so the difference between the two orders may be off by as much.", "B3LYP began from r²SCAN's result, and ran on a coarser k-mesh. Its energy is corrected to the usual mesh by the change that r²SCAN shows between the two, which in a metal leaves it uncertain by 5 to 20 meV per atom.", "The hcp Co that was compared keeps the crystal's symmetry. In our tests in HSE06, a state of its d orbitals with lower symmetry lay up to 0.11 eV per atom below that, though still above fcc Co."], "structure": {"cell": {"a": 2.515, "c": 4.046}, "sites": [["Co", "2c", "1/3", "2/3", 0.25]], "relaxed_in": "B3LYP", "starting_structure": "a measured one from the Crystallography Open Database", "before_relaxation": {"space_group": "P6_3/mmc", "cell": {"a": 2.507, "c": 4.07}, "sites": [["Co", "2c", "1/3", "2/3", 0.25]]}}, "values": {"volume_Å3_per_atom": 11.08, "density_g_per_cm3": 8.83, "formation_energy_eV_per_atom": 0.196, "band_gap_eV": 0.0, "magnetic_order": "ferromagnetic", "net_spin_moment_μB_per_formula_unit": 1.8, "largest_atomic_spin_moment_μB": 1.98}, "measured": ["Measured at an unlisted temperature: a = 2.507 Å and c = 4.070 Å (Taylor and Floyd, Acta Crystallographica, 1950; COD 9010967). The relaxed volume is 0.1% larger."], "notes_on_the_results": {"notes": ["Relaxed Co: space group P6_3/mmc, 2 atoms in the primitive cell, 11.08 Å³ per atom, 8.83 g/cm³", "Neighbours: Co has 12 Co (6 at 2.49 and 6 at 2.52 Å) [anticuboctahedron].", "Formation energy: 0.196 eV per atom, from ferromagnetic fcc Co (space group Fm-3m; B3LYP puts this form 191 meV per atom lower than hcp Co).", "Magnetism: ferromagnetic, with a net moment of 1.80 μB per formula unit (μ₀M = 1.897 T). The moments within atomic spheres, whose radii are about 0.4 of each atom's shortest bond and so grow with it, are Co 1.98 μB. r²SCAN searched the magnetic orders from nine collinear starts, and its best with opposed spins was then relaxed in B3LYP too. In B3LYP that lies 90 meV per Co above parallel spins, give or take 20 on these k-meshes. In r²SCAN itself, the best order with opposed spins lies 141 meV per Co above parallel spins.", "r²SCAN had relaxed the crystal to 10.62 Å³ per atom.", "Band gap (B3LYP): none, so it is a metal."]}, "run_times": {"this_calculation": ["r²SCAN single point, 14 runs: from 3 s (2 atoms, 486 k-points, spin-polarised) to 22 s (2 atoms, 11,492 k-points, spin-polarised) on 4 vCPUs (Intel Xeon), summing to 1.7 min.", "r²SCAN single point, 4 runs (spin-polarised): from 6 s to 18 s (both of those: 8 atoms, 1,100 k-points, light settings) on 16 vCPUs, summing to 45 s.", "r²SCAN relaxation, 2 runs (spin-polarised): 8 s (2 atoms, 5,200 k-points, 6 steps) and 10 s (4 atoms, 1,125 k-points, 7 steps) on 4 vCPUs (Intel Xeon).", "r²SCAN relaxation, 2 runs (spin-polarised, 6 steps): 11 s (4 atoms, 5,832 k-points) and 22 s (2 atoms, 12,393 k-points) on 16 vCPUs.", "B3LYP single point, 4 runs (spin-polarised): from 3.5 min (2 atoms, 2,560 k-points) to 12 min (4 atoms, 1,280 k-points) on 16 vCPUs, summing to 27 min.", "B3LYP relaxation, 2 runs (spin-polarised): 17 min (2 atoms, 2,560 k-points, 5 steps) and 20 min (4 atoms, 1,280 k-points, 8 steps) on 16 vCPUs.", "Together these used 17 vCPU-hours."]}}